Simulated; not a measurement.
{"formula": "Ag2PbGeSe4", "space_group": "I222", "property": "electric field gradients and quadrupole couplings", "method": {"name": "r²SCAN+rVV10", "program": "dft", "known_error": "In our tests on 74 crystals, 83 quadrupole couplings of various elements lay typically 10% from the measured ones, and within 25% four times in five, though small ones can be far off."}, "notes": ["The gradients are for atoms at rest. Vzz is the tensor's principal value of largest size. A coupling is the size of eQVzz/h, for the isotope's tabulated quadrupole moment Q (Stone, IAEA, INDC(NDS)-0833, 2021).", "Spin–orbit coupling is left out, which can move the gradients at and beside Pb. In our tests it moved some heavy elements' by next to nothing, and Bi's in Bi₂Se₃ by over half.", "We haven't compared a gradient at Pb with measurement, so the known error doesn't cover it.", "The remaining notes are on the crystal's structure and ground state.", "r²SCAN+rVV10 puts Cu's and Ag's filled d levels too high, so such a compound's gap is typically 0.6 to 1.1 eV too narrow, and can close.", "With spin–orbit coupling a gap in r²SCAN+rVV10 is usually too narrow, so it needn't be nearer the real one than the gap without."], "caution": "Some of these results are doubtful; see the notes after them.", "values": {"sites": {"Ag": {"Vzz_1e21_V_per_m2": -11.1, "asymmetry": 0.95}, "Pb": {"Vzz_1e21_V_per_m2": -17.3, "asymmetry": 0.11}, "Ge": {"Vzz_1e21_V_per_m2": 0.68, "asymmetry": 0.4, "Vzz_axis": "along c", "isotope": "73Ge", "quadrupole_coupling_size_MHz": 3.23, "highest_NQR_line_MHz": 0.532}, "Se": {"Vzz_1e21_V_per_m2": 25.9, "asymmetry": 0.27}}}, "structure": {"cell": {"a": 7.122, "b": 7.277, "c": 7.656}, "sites": [["Ag", "4i", 0, 0, 0.3076], ["Pb", "2b", 0.5, 0, 0], ["Ge", "2d", 0, 0.5, 0], ["Se", "8k", 0.1923, 0.3094, 0.8254]], "relaxed_in": "r²SCAN+rVV10", "starting_structure": "a calculated one, made by putting other elements into a structure from the Materials Project or the Crystallography Open Database and relaxing it with the learned potential PET-OMat"}, "ground_state": {"method": "r²SCAN+rVV10", "program": "dft", "energy_above_hull_meV_per_atom": 21, "magnetic_order": "none"}, "notes_on_the_results": {"notes": ["By Löwdin's projections, Ge's p orbital along the axis of Vzz holds 0.75 electrons, and the two across it 0.76 each on average. These counts move charge from anions to cations, so they compare only between sites with like neighbours, and to about 0.03 electron. In our tests an imbalance of under 0.2 electron followed the gradient poorly.", "Where the asymmetry is near 1, Vzz's sign and axis say little.", "The remaining notes are on the crystal's structure and ground state.", "Spin–orbit coupling takes the ground state's density of states at the Fermi level from 0.00 to 0.05 per eV per atom."]}, "run_times": {"this_property": ["r²SCAN+rVV10 single point with electric field gradients (8 atoms, 192 k-points): 16 s on 4 vCPUs (AMD EPYC).", "r²SCAN+rVV10 single point (8 atoms, 192 k-points): 22 s on 4 vCPUs (AMD EPYC).", "Together these used 2.5 vCPU-minutes."]}}